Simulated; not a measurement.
{"formula": "Ca2Mn2O7", "space_group": "P-1", "property": "relaxed structure and formation energy", "method": {"name": "r²SCAN+U (U = 1.7 eV on Mn)", "program": "dft", "known_error": "On oxides and halides with a U in our tests, it missed measured formation enthalpies by 0.03 eV per atom and volumes by 1% on average. Its competing phases and elements may have used any of our builds. Put on one zero, their energies agreed within 0.13 meV per atom in nine of ten, but about one magnetic run in fifty ended in another state."}, "notes": ["A learned potential took the relaxation's first steps, and DFT finished it. No distortion of lower symmetry was looked for, except any that an order of spins or orbitals brings, so the crystal may be unstable against one.", "The hull is built from a list of measured and predicted phases of these elements, in the same method. Most of those were relaxed by a learned potential and then loosely by DFT, which in a few left the potential's cell as it was.", "The energies of the metals with a U, and of O₂, F₂ and Cl₂, each have a shift that is fitted to measured formation enthalpies.", "A label such as Ca1 counts that element's sites, in the structure's order.", "The formation energy is relative to fcc Ca, Mn's fitted energy and O₂'s fitted energy.", "Our list of phases has no other structure of this formula, so none was compared.", "In our tests on oxides, the gap in r²SCAN with a U missed measured ones by 0.5 eV on average, and was about as often too wide as too narrow.", "r²SCAN+U can choose the wrong magnetic order, or give one to a crystal that really has none."], "caution": "Some of these results are doubtful; see the notes after them.", "structure": {"cell": {"a": 6.619, "b": 6.881, "c": 6.911, "alpha": 87.23, "beta": 63.37, "gamma": 84.01}, "sites": [["Ca", "2i", 0.2286, 0.4329, 0.23], ["Ca", "2i", 0.2464, 0.8479, 0.8325], ["Mn", "2i", 0.2284, 0.9355, 0.3568], ["Mn", "2i", 0.3034, 0.3406, 0.7352], ["O", "2i", 0.0384, 0.9121, 0.6318], ["O", "2i", 0.1463, 0.1951, 0.9372], ["O", "2i", 0.1619, 0.4459, 0.6029], ["O", "2i", 0.2447, 0.7753, 0.179], ["O", "2i", 0.3743, 0.5157, 0.8533], ["O", "2i", 0.3833, 0.1227, 0.2482], ["O", "2i", 0.4536, 0.7985, 0.4336]], "relaxed_in": "r²SCAN+U (U = 1.7 eV on Mn)", "before_relaxation": {"source": "a guess, made by putting other elements into another crystal's structure, and relaxing or resizing it with learned potentials", "space_group": "P-1", "cell": {"a": 6.631, "b": 6.932, "c": 6.992, "alpha": 85.68, "beta": 63.48, "gamma": 82.66}, "sites": [["Ca", "2i", 0.2326, 0.4486, 0.2408], ["Ca", "2i", 0.2479, 0.8474, 0.8292], ["Mn", "2i", 0.2266, 0.9408, 0.3575], ["Mn", "2i", 0.2998, 0.3403, 0.7422], ["O", "2i", 0.0422, 0.9049, 0.6283], ["O", "2i", 0.1456, 0.1862, 0.9294], ["O", "2i", 0.1605, 0.4509, 0.6075], ["O", "2i", 0.2439, 0.7896, 0.176], ["O", "2i", 0.3652, 0.5101, 0.8645], ["O", "2i", 0.3781, 0.13, 0.2564], ["O", "2i", 0.4554, 0.7913, 0.4276]]}}, "values": {"formation_energy_eV_per_atom": -2.223, "energy_above_hull_meV_per_atom": 104, "band_gap_eV": 1.69, "gap_is_direct": false, "least_direct_gap_eV": 1.7, "density_g_per_cm3": 3.58, "volume_Å3_per_atom": 12.72, "magnetic_order": "antiferromagnetic", "kind_of_order_is_decided_in_this_method": false, "net_moment_μB_per_formula_unit": 0.0, "dimensions_of_bonding": 3, "is_polar": false, "nearest_neighbours_Å": {"Mn–O": 1.65, "Ca–O": 2.29}, "neighbours": {"Ca1": "8 O (6 at 2.29 to 2.49 and 2 at 2.93 to 2.97 Å)", "Ca2": "7 O at 2.29 to 2.49 Å [1 more O at 3.25 Å]", "Mn1": "5 O at 1.65 to 1.94 Å [distorted MnO₅ trigonal bipyramid]", "Mn2": "4 O at 1.67 to 1.72 Å [MnO₄ tetrahedron, angles 106 to 113°]", "O1": "2 Mn at 1.76 and 1.93 Å (101° apart) and 2 Ca at 2.35 and 2.97 Å", "O2": "1 Mn at 1.68 Å and 3 Ca (1 at 2.41, 1 at 2.47 and 1 at 2.93 Å)", "O3, O4 and O6": "1 Mn at 1.65 to 1.67 Å and 2 Ca at 2.29 to 2.42 Å", "O5": "1 Mn at 1.70 Å and 3 Ca (1 at 2.37, 1 at 2.40 and 1 at 2.49 Å)", "O7": "2 Mn at 1.72 and 1.94 Å (127° apart) and 1 Ca at 2.49 Å"}, "shortest_distances_of_other_pairs_Å": {"Mn–Mn": 2.84, "Ca–Mn": 3.31, "Ca–Ca": 3.56}, "lowest_mixture_of_other_formulas": [{"formula": "Ca2Mn3O8", "space_group": "C2/m", "share_of_atoms": 0.788, "formation_energy_eV_per_atom": -2.432, "structure_is_from": "the Materials Project"}, {"formula": "CaO2", "space_group": "C2/c", "share_of_atoms": 0.182, "formation_energy_eV_per_atom": -2.259, "structure_is_from": "OQMD"}, {"formula": "O2", "share_of_atoms": 0.03}], "energy_above_that_mixture_meV_per_atom": 104}, "notes_on_the_results": {"notes": ["The lowest orders that were compared lie within 1 meV per magnetic atom of each other, so in this method the crystal would order only below about 10 K, if at all, unless other pairs of spins couple more strongly.", "Through its 8 O, Ca1 shares edges with 5 Ca and 2 Mn, and corners with 1 Ca and 5 Mn. Through its 7 O, Ca2 shares edges with 4 Ca and 1 Mn, and corners with 1 Ca and 7 Mn. Through its 5 O, Mn1 shares edges with 2 Ca and 1 Mn, and corners with 5 Ca and 1 Mn (Mn–O–Mn 127°). Through its 4 O, Mn2 shares an edge with 1 Ca, and corners with 7 Ca and 1 Mn (Mn–O–Mn 127°).", "The magnetic order is undecided, since the lowest states are too close to rank with confidence.", "The gap depends on the order: in r²SCAN+U and on the same k-points, another state, with a net moment of 4.0 μB per formula unit, has a gap that is 0.38 eV narrower.", "Occupations of the d shells' natural orbitals, out of 1 for each spin, with U = 1.7 eV on Mn: Mn1, majority 0.99 × 2, 0.55, 0.53, 0.46 and minority 0.39, 0.38, 0.36, 0.23, 0.18; Mn2, majority 0.99, 0.98, 0.49, 0.48 × 2 and minority 0.39, 0.38, 0.37, 0.26, 0.24.", "The electrons with a U may settle in several states, and this is the lowest that a search found in this cell.", "The band gap is indirect, from the zone-boundary point k = (0.5, 0.5, 0.5) to the zone-boundary point k = (0, 0.5, 0). The least direct gap lies at the zone-boundary point k = (0, 0.5, 0). Here k is in the reciprocal axes of the conventional cell."]}, "run_times": {"relaxation_and_ground_state": ["The learned potential PET-OMat, first guess at the structure, which DFT may not use (22 atoms): 11 s on 4 vCPUs (AMD EPYC).", "r²SCAN+U single point, 46 runs (spin-polarised): from 10 s (22 atoms, 36 k-points) to 77 s (22 atoms, 180 k-points) on 16 vCPUs (AMD EPYC), summing to 15 min.", "r²SCAN+U single point (22 atoms, 36 k-points, light settings): 22 s on 4 vCPUs (Intel Xeon).", "r²SCAN+U search for the lowest filling of the orbitals, 2 runs (22 atoms, 12 k-points, spin-polarised, light settings): 21 to 44 s each on 4 vCPUs.", "r²SCAN+U relaxation, 3 runs (spin-polarised): from 19 s (22 atoms, 36 k-points, 7 steps) to 32 s (22 atoms, 36 k-points, 5 steps) on 16 vCPUs (AMD EPYC), summing to 78 s.", "r²SCAN+U single point with band energies, 2 runs (22 atoms, 180 k-points, spin-polarised): 79 s (bands at 68 k-points) and 1.7 min (bands at 125 k-points) on 16 vCPUs (AMD EPYC).", "Together these used 5.4 vCPU-hours."]}}